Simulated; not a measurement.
{"formula": "Na3(CO3)Cl", "space_group": "R-3c", "property": "Bader charges", "method": {"name": "r²SCAN, with Bader's analysis of the density", "program": "our DFT code", "known_error": "In our tests on over 100 crystals, our DFT code's and VASP's mean charges of an element differed by 0.01 e in the median, and by about 0.3 e at most, in perchlorates, where our DFT code's match a calculation with all the electrons."}, "notes": ["A Bader charge is not an oxidation state: in a salt it's usually smaller, and in an alloy it also counts how the atoms share the space.", "Our own script averages the atoms' charges, and gives any maximum of the density on a bond between two like atoms of a non-metal or metalloid to those atoms.", "The remaining notes are on the crystal's structure and ground state.", "The gap in r²SCAN is typically 20 to 30% too narrow, by our tests."], "values": {"mean_charges_e": {"Na": 0.88, "C": 2.33, "O": -1.37, "Cl": -0.85}, "mean_basin_volumes_Å3": {"Na": 8.8, "C": 3.0, "O": 17.1, "Cl": 32.7}}, "structure": {"cell": {"a": 7.81, "c": 12.861}, "sites": [["Na", "18e", 0.3492, 0, 0.25], ["C", "6a", 0, 0, 0.25], ["O", "18e", 0.8344, 0, 0.25], ["Cl", "6b", 0, 0, 0]], "relaxed_in": "r²SCAN", "starting_structure": "a calculated one, made by putting other elements into a structure from the Materials Project or the Crystallography Open Database and relaxing it with the learned potential PET-OMat"}, "ground_state": {"method": "r²SCAN", "program": "our DFT code", "energy_above_hull_meV_per_atom": 17, "magnetic_order": "none"}, "run_times": {"this_property": ["Our DFT code, r²SCAN single point with Bader charges (16 atoms, 175 k-points): 19 s on 4 vCPUs (Intel Xeon)."]}}